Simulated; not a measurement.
{"formula": "C2H6CoO6", "space_group": "P2_1/c", "property": "electric field gradients and quadrupole couplings", "method": {"name": "r²SCAN+U+rVV10 (U = 2.3 eV on Co)", "program": "dft", "known_error": "In our tests on 74 crystals, none a known magnet or with a U, 83 quadrupole couplings lay typically 10% from the measured ones, but small ones can be far off, and in four salts with nearly degenerate d orbitals Fe's Mössbauer splittings were mostly 1.6 to 3 times too large."}, "notes": ["The gradients are for atoms at rest. Vzz is the tensor's principal value of largest size. A coupling is the size of eQVzz/h, for the isotope's tabulated quadrupole moment Q (Stone, IAEA, INDC(NDS)-0833, 2021). A site's number counts its element's sites in the structure's order.", "The gradients are those of the magnetic state, whose order, uneven filling of the orbitals or slight distortion can give a site a gradient or an asymmetry that the structure's symmetry forbids. Where it makes a site's atoms differ, the largest is given. An NQR line leaves out the hyperfine field of that order, which would split it.", "Our tests had no ²H. Where water or a CH₃, NH₃ or NH₄ group turns, a measured coupling is an average, and can be far smaller.", "The remaining notes are on the crystal's structure and ground state.", "In our tests on oxides, the gap in r²SCAN with a U missed measured ones by 0.5 eV on average, and was about as often too wide as too narrow.", "r²SCAN+U+rVV10 can choose the wrong magnetic order, or give one to a crystal that really has none."], "caution": "Some of these results are doubtful; see the notes after them.", "values": {"sites": {"Co1": {"Vzz_1e21_V_per_m2": -9.97, "asymmetry": 0.8, "Vzz_axis": "at 84° to its shortest bond (to O)", "isotope": "59Co", "quadrupole_coupling_size_MHz": 101, "highest_NQR_line_MHz": 20.2}, "Co2": {"Vzz_1e21_V_per_m2": 10.2, "asymmetry": 0.35, "Vzz_axis": "at 54° to its shortest bond (to O)", "isotope": "59Co", "quadrupole_coupling_size_MHz": 103, "highest_NQR_line_MHz": 21.8}, "H1": {"Vzz_1e21_V_per_m2": 3.15, "asymmetry": 0.15, "isotope": "2H", "quadrupole_coupling_size_MHz": 0.218, "highest_NQR_line_MHz": 0.171}, "H2": {"Vzz_1e21_V_per_m2": 2.47, "asymmetry": 0.06, "isotope": "2H", "quadrupole_coupling_size_MHz": 0.17, "highest_NQR_line_MHz": 0.13}, "H3": {"Vzz_1e21_V_per_m2": 3.45, "asymmetry": 0.14, "isotope": "2H", "quadrupole_coupling_size_MHz": 0.238, "highest_NQR_line_MHz": 0.187}, "H4": {"Vzz_1e21_V_per_m2": 3.17, "asymmetry": 0.1, "isotope": "2H", "quadrupole_coupling_size_MHz": 0.219, "highest_NQR_line_MHz": 0.17}, "H5": {"Vzz_1e21_V_per_m2": 3.33, "asymmetry": 0.1, "isotope": "2H", "quadrupole_coupling_size_MHz": 0.23, "highest_NQR_line_MHz": 0.179}, "H6": {"Vzz_1e21_V_per_m2": 2.55, "asymmetry": 0.04, "isotope": "2H", "quadrupole_coupling_size_MHz": 0.176, "highest_NQR_line_MHz": 0.134}, "C1": {"Vzz_1e21_V_per_m2": 4.33, "asymmetry": 0.6}, "C2": {"Vzz_1e21_V_per_m2": 4.35, "asymmetry": 0.53}, "O1": {"Vzz_1e21_V_per_m2": -11.2, "asymmetry": 0.69, "isotope": "17O", "quadrupole_coupling_size_MHz": 6.96, "highest_NQR_line_MHz": 1.94}, "O2": {"Vzz_1e21_V_per_m2": -13.9, "asymmetry": 0.62, "isotope": "17O", "quadrupole_coupling_size_MHz": 8.63, "highest_NQR_line_MHz": 2.43}, "O3": {"Vzz_1e21_V_per_m2": -11.5, "asymmetry": 0.88, "isotope": "17O", "quadrupole_coupling_size_MHz": 7.1, "highest_NQR_line_MHz": 1.91}, "O4": {"Vzz_1e21_V_per_m2": -10.7, "asymmetry": 0.78, "isotope": "17O", "quadrupole_coupling_size_MHz": 6.62, "highest_NQR_line_MHz": 1.82}, "O5": {"Vzz_1e21_V_per_m2": -10.9, "asymmetry": 0.66, "isotope": "17O", "quadrupole_coupling_size_MHz": 6.74, "highest_NQR_line_MHz": 1.89}, "O6": {"Vzz_1e21_V_per_m2": -11.3, "asymmetry": 0.67, "isotope": "17O", "quadrupole_coupling_size_MHz": 6.96, "highest_NQR_line_MHz": 1.95}}}, "structure": {"cell": {"a": 8.612, "b": 7.022, "c": 9.19, "beta": 97.24}, "sites": [["Co", "2a", 0, 0, 0], ["Co", "2d", 0.5, 0, 0.5], ["H", "4e", 0.036, 0.1563, 0.2759], ["H", "4e", 0.1699, 0.0347, 0.616], ["H", "4e", 0.2029, 0.0956, 0.2351], ["H", "4e", 0.2628, 0.6134, 0.446], ["H", "4e", 0.2886, 0.1054, 0.9802], ["H", "4e", 0.4139, 0.7345, 0.7402], ["C", "4e", 0.1722, 0.6078, 0.0664], ["C", "4e", 0.472, 0.2066, 0.2149], ["O", "4e", 0.0608, 0.7187, 0.0821], ["O", "4e", 0.0941, 0.1195, 0.1944], ["O", "4e", 0.2201, 0.0146, 0.9216], ["O", "4e", 0.2868, 0.6504, 0.9991], ["O", "4e", 0.4056, 0.0922, 0.2919], ["O", "4e", 0.4141, 0.2415, 0.5882]], "relaxed_in": "r²SCAN+U+rVV10 (U = 2.3 eV on Co)", "starting_structure": "a measured one from the Crystallography Open Database"}, "ground_state": {"method": "r²SCAN+U+rVV10", "program": "dft", "energy_above_hull_meV_per_atom": 82, "magnetic_order": "antiferromagnetic"}, "notes_on_the_results": {"notes": ["By Löwdin's projections, Co1's d orbitals hold 7.21 electrons, and dxy + dx²−y² − (dxz + dyz)/2 − dz² is −0.39, with z along the axis of Vzz; Co2's d orbitals hold 7.21 electrons, and dxy + dx²−y² − (dxz + dyz)/2 − dz² is +0.37, with z along the axis of Vzz. These counts move charge from anions to cations, so they compare only between sites with like neighbours, and to about 0.03 electron. A positive imbalance makes Vzz more positive, but uneven p orbitals, which aren't counted, often outweigh it.", "Where the asymmetry is near 1, Vzz's sign and axis say little.", "The remaining notes are on the crystal's structure and ground state.", "The electrons with a U may settle in several states, and this is the lowest that a search found in this cell."]}, "run_times": {"this_property": ["r²SCAN+U+rVV10 single point with electric field gradients (60 atoms, 72 k-points, spin-polarised): 1.9 min on 16 vCPUs (AMD EPYC).", "r²SCAN+U+rVV10 single point (60 atoms, 72 k-points, spin-polarised): 2.7 min on 16 vCPUs (AMD EPYC).", "Together these used 74 vCPU-minutes."]}}